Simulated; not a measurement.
{"material": "amorphous SiO₂/largely crystalline HfO₂ with an oxide layer of 75% Tb and 25% Ti", "family": "dipole layers between amorphous silica and largely crystalline hafnia", "design": {"dopant": "Ti", "codopant": "Tb", "share": 75}, "added_cations_1e14_per_cm2": {"Tb": 5.44, "Ti": 1.81}, "method": "Learned potentials made this structure. NEP89 quenched the two films, and PET-MAD relaxed them, and then, with every mass set to 25 u, melted the middle of the stack at 5000 K, held it at 3200 K for 4.5 ps, cooled it to 1400 K in 9 ps and then to 100 K, and relaxed it. r²SCAN in our DFT code at 500 eV (PAW, Γ point, dipole correction) then relaxed it for up to 12 steps, towards 0.12 eV/Å. Atoms tagged 0 stayed where the potentials put them, and those tagged 2 moved as one body. The undoped stacks' and crystalline oxides' values were calculated beforehand in our DFT code, with the same PAW files. A threshold shift is the vacuum step of a blank, which is the same stack with a layer of HfO₂, less this stack's. The learned potential is poor for open 4f shells, so it melted Y in place of Tb, and only the DFT relaxation tells the two apart. There Tb is trivalent, with its 4f electrons held in the core, so their levels are left out of the gap.", "check_against_measurements": "This method missed its check: for six elements, differences between mean shifts were 0.32 V off, where 0.25 was allowed and predicting no change gives 0.44. That supports a large change's direction, and not its size. The other quantities are unchecked. No measured shift was compared for Tb. Measured with Ti alone, in other stacks: about +0.25 V for 1 nm of its oxide (Maeng et al., Applied Physics Letters 96, 082905, 2010).", "limits": "There is no silicon channel, gate metal or fixed charge, and the layer was put at the interface by hand. The potentials have no explicit long-range electrostatics. PET-MAD's energies favour large dipoles more than r²SCAN's do, so it probably exaggerates differences between layers. The slab's free faces can set its gap. The melt's height is fixed by an assumed volume for each oxide, which the added thickness mostly repeats.", "note": "This is one small glass. Its step scatters from glass to glass by 0.6 to 1.2 V, depending on the layer, so only the mean of many is a prediction. A state's shares are as our DFT code divides it among the atoms, and another division would give other shares.", "caution": "Some of these results are doubtful; see the notes after them.", "zero_of_the_shifts": "The blank only adds HfO₂ to HfO₂, which should shift nothing, yet its vacuum step lies 0.26 ± 0.05 V from that of the stack with no layer, for an unknown cause. So the zero of these shifts is unsure by about that much, and those from the blank were mostly more negative than the measured ones. This layer's mean shift is negative from the blank and positive from the stack with no layer, so the calculation doesn't show which way it moves a threshold.", "threshold_shift_of_all_cells_V": {"mean": -0.257, "standard_error": 0.068, "cells": 128, "mean_from_the_stack_with_no_layer": 0.008}, "r2SCAN": {"vacuum_step_hafnia_less_silica_eV": -1.663, "slab_gap_eV": 3.813, "highest_filled_state_shares": {"O": 0.94, "Si": 0.03, "Hf": 0.01, "Tb": 0.02, "Ti": 0.0}, "lowest_empty_state_shares": {"O": 0.2, "Si": 0.0, "Hf": 0.04, "Tb": 0.02, "Ti": 0.73}, "threshold_shift_V": 0.434, "largest_force_left_eV_per_angstrom": 0.057, "dopants": {"Tb": {"effective_coordination_number": 5.54, "oxygen_bond_angstrom": 2.279, "share_of_its_oxygens_on_Si": 0.46, "share_of_its_oxygens_on_Hf": 0.57}, "Ti": {"effective_coordination_number": 4.53, "oxygen_bond_angstrom": 1.901, "share_of_its_oxygens_on_Si": 0.3, "share_of_its_oxygens_on_Hf": 0.5}}, "Si_O_Si_bridges": 40, "oxygens_on_one_Si": 16, "O_O_bonds": 0}, "structure_from_the_learned_potentials": {"cell_angstrom": [10.5, 10.5, 29.0], "elements": "O Si O O Si Si O O O O O Si O Si O Si O O Si O O O O Si Si O Si O Si O Si O O O Si Si O O Si O O O Si O Si O Si Si Si O O O Si Si O O O Si O O O O O O O Si O O O O O O O O O Hf Hf O O O O O O O O Hf O O O O O O O Hf O O O O O O Hf Hf O O O O Hf O Hf Hf O O O Hf Hf O O O O Hf O O O Hf O Hf O O O Hf Hf Hf O Hf O Hf O Hf Hf Hf Hf O O Hf Tb Tb O O O O Ti Tb O Ti O Tb O O O O Tb O O O Tb", "tags": "100000110010011000101101101111001010101110010001001100001110001000001010212211122222122112221212211112211111122111121221112122222222221111221111111111111111111111111", "positions_angstrom": [[8.259, 10.109, 9.675], [5.124, 1.172, 6.278], [5.323, 3.706, 8.616], [8.865, 1.651, 5.981], [7.66, 2.62, 6.5], [10.136, 1.412, 6.951], [7.592, 4.168, 16.437], [3.92, 0.604, 10.346], [8.237, 4.099, 6.248], [4.528, 6.225, 8.622], [10.024, 9.396, 11.54], [8.641, 9.618, 8.108], [7.549, 8.554, 5.257], [9.532, 9.266, 16.382], [9.688, 9.527, 14.781], [0.167, 6.698, 8.642], [8.772, 8.165, 7.406], [3.753, 8.69, 9.083], [3.052, 10.088, 9.489], [9.89, 0.076, 7.83], [1.692, 5.224, 11.898], [0.546, 1.045, 10.099], [0.75, 8.021, 7.846], [9.654, 7.803, 11.497], [0.777, 10.394, 11.2], [2.434, 0.303, 8.142], [6.436, 7.95, 11.479], [8.059, 7.612, 11.682], [2.06, 3.927, 11.011], [3.251, 4.265, 9.966], [5.025, 7.752, 8.667], [9.002, 6.321, 5.438], [6.421, 1.632, 10.264], [10.246, 2.674, 7.98], [7.132, 2.826, 15.573], [6.013, 2.256, 8.813], [9.451, 5.246, 17.858], [3.163, 4.462, 7.219], [10.351, 2.423, 9.608], [2.446, 2.675, 11.963], [6.04, 9.422, 11.931], [3.552, 1.296, 5.898], [1.809, 5.321, 6.917], [0.953, 0.562, 12.686], [9.44, 5.14, 6.466], [1.423, 5.681, 8.47], [2.34, 0.419, 6.532], [1.051, 5.886, 13.211], [8.935, 7.883, 5.798], [7.305, 10.165, 7.384], [1.921, 9.501, 10.541], [8.469, 2.598, 14.7], [4.047, 4.688, 8.611], [1.264, 8.144, 6.297], [5.156, 1.198, 7.916], [0.493, 4.634, 6.196], [6.144, 7.782, 9.86], [7.959, 0.969, 10.583], [8.89, 2.264, 10.266], [9.471, 5.82, 7.944], [0.996, 1.225, 6.127], [10.416, 8.448, 5.393], [0.088, 7.197, 12.715], [2.024, 6.709, 6.05], [6.22, 2.295, 5.788], [6.49, 9.203, 6.336], [7.465, 2.416, 8.104], [5.609, 8.139, 7.191], [10.175, 7.145, 10.103], [2.268, 9.375, 6.01], [0.674, 3.637, 10.212], [5.518, 10.246, 5.601], [4.435, 5.091, 23.693], [5.115, 7.893, 15.441], [6.919, 10.34, 21.926], [8.394, 3.341, 23.312], [9.621, 6.477, 19.578], [3.975, 4.422, 17.493], [2.782, 6.599, 18.438], [1.669, 3.337, 21.927], [4.437, 8.589, 23.69], [6.916, 3.342, 21.93], [9.642, 3.349, 21.725], [4.437, 1.59, 23.69], [0.409, 1.714, 20.14], [5.804, 5.091, 22.22], [4.394, 10.342, 21.733], [5.782, 3.062, 14.747], [0.176, 8.124, 16.707], [1.669, 6.837, 21.929], [1.995, 1.585, 23.74], [9.689, 1.593, 23.679], [3.029, 8.696, 19.827], [0.556, 5.088, 22.212], [5.152, 10.166, 17.947], [7.249, 8.592, 23.741], [1.994, 5.085, 23.742], [0.455, 2.936, 17.613], [2.115, 10.336, 18.191], [5.494, 1.507, 20.036], [1.429, 1.31, 16.811], [0.559, 8.586, 22.21], [4.391, 6.843, 21.735], [5.262, 5.197, 20.072], [7.644, 10.101, 19.123], [3.398, 1.773, 16.534], [4.075, 3.5, 15.657], [6.183, 3.334, 18.45], [3.846, 0.091, 19.551], [0.559, 1.587, 22.209], [7.25, 1.59, 23.74], [10.063, 0.088, 17.214], [3.869, 1.11, 13.807], [1.72, 8.36, 18.189], [4.443, 3.375, 19.435], [1.995, 8.589, 23.741], [0.556, 2.023, 14.984], [6.918, 6.84, 21.931], [1.672, 10.338, 21.924], [10.01, 3.39, 19.435], [8.313, 4.741, 19.93], [3.504, 8.852, 13.716], [9.688, 5.093, 23.686], [7.287, 5.094, 18.292], [9.689, 8.589, 23.681], [8.395, 6.839, 23.314], [4.389, 3.346, 21.735], [9.642, 6.842, 21.725], [7.247, 5.09, 23.743], [3.14, 3.336, 23.319], [8.396, 10.339, 23.311], [5.806, 1.59, 22.219], [9.645, 10.341, 21.725], [3.142, 10.337, 23.316], [2.799, 8.166, 16.433], [6.698, 8.624, 18.202], [3.1, 1.931, 19.401], [4.303, 7.033, 19.745], [3.141, 6.836, 23.319], [5.807, 8.591, 22.218], [4.008, 6.508, 16.689], [5.525, 6.803, 17.966], [0.508, 5.094, 20.101], [6.815, 1.347, 18.44], [9.731, 0.065, 19.454], [9.454, 0.906, 13.743], [5.508, 6.984, 12.453], [2.269, 6.655, 13.97], [6.872, 1.479, 16.461], [7.899, 0.824, 12.173], [2.217, 1.893, 13.657], [1.32, 8.574, 14.55], [8.566, 2.038, 18.977], [4.325, 7.248, 13.862], [8.013, 8.862, 16.722], [4.056, 10.08, 15.603], [2.554, 3.48, 14.454], [5.637, 8.501, 20.064], [0.134, 8.32, 19.615], [1.946, 10.456, 15.347], [9.933, 3.953, 15.862], [4.302, 5.511, 15.024], [7.834, 7.091, 18.895], [0.118, 5.073, 14.21], [5.141, 0.754, 12.015]]}, "structure_after_r2SCAN": {"cell_angstrom": [10.5, 10.5, 29.0], "elements": "O Si O O Si Si O O O O O Si O Si O Si O O Si O O O O Si Si O Si O Si O Si O O O Si Si O O Si O O O Si O Si O Si Si Si O O O Si Si O O O Si O O O O O O O Si O O O O O O O O O Hf Hf O O O O O O O O Hf O O O O O O O Hf O O O O O O Hf Hf O O O O Hf O Hf Hf O O O Hf Hf O O O O Hf O O O Hf O Hf O O O Hf Hf Hf O Hf O Hf O Hf Hf Hf Hf O O Hf Tb Tb O O O O Ti Tb O Ti O Tb O O O O Tb O O O Tb", "tags": "100000110010011000101101101111001010101110010001001100001110001000001010212211122222122112221212211112211111122111121221112122222222221111221111111111111111111111111", "positions_angstrom": [[8.238, 10.087, 9.665], [5.124, 1.172, 6.278], [5.323, 3.706, 8.616], [8.865, 1.651, 5.981], [7.66, 2.62, 6.5], [10.136, 1.412, 6.951], [7.921, 4.598, 16.224], [3.828, 0.625, 10.366], [8.237, 4.099, 6.248], [4.528, 6.225, 8.622], [10.009, 9.591, 11.417], [8.641, 9.618, 8.108], [7.549, 8.554, 5.257], [9.85, 9.628, 16.187], [9.985, 9.907, 14.6], [0.167, 6.698, 8.642], [8.772, 8.165, 7.406], [3.753, 8.69, 9.083], [3.04, 10.082, 9.47], [9.89, 0.076, 7.83], [1.716, 5.42, 11.789], [0.695, 1.186, 10.11], [0.75, 8.021, 7.846], [9.735, 7.979, 11.419], [0.855, 10.476, 11.149], [2.434, 0.303, 8.142], [6.603, 8.026, 11.299], [8.173, 7.667, 11.62], [1.98, 4.059, 10.966], [3.208, 4.261, 9.935], [5.025, 7.752, 8.667], [9.002, 6.321, 5.438], [6.399, 1.61, 10.257], [10.246, 2.674, 7.98], [7.428, 3.33, 15.282], [6.013, 2.256, 8.813], [9.759, 5.583, 17.676], [3.163, 4.462, 7.219], [10.343, 2.469, 9.609], [2.289, 2.833, 11.969], [6.257, 9.532, 11.596], [3.552, 1.296, 5.898], [1.809, 5.321, 6.917], [1.175, 0.507, 12.666], [9.44, 5.14, 6.466], [1.423, 5.681, 8.47], [2.34, 0.419, 6.532], [1.337, 6.324, 13.051], [8.935, 7.883, 5.798], [7.305, 10.165, 7.384], [1.884, 9.466, 10.47], [8.745, 3.128, 14.37], [4.047, 4.688, 8.611], [1.264, 8.144, 6.297], [5.156, 1.198, 7.916], [0.493, 4.634, 6.196], [6.253, 7.737, 9.732], [7.909, 0.916, 10.61], [8.913, 2.172, 10.278], [9.471, 5.82, 7.944], [0.996, 1.225, 6.127], [10.416, 8.448, 5.393], [0.231, 7.501, 12.615], [2.024, 6.709, 6.05], [6.22, 2.295, 5.788], [6.49, 9.203, 6.336], [7.465, 2.416, 8.104], [5.609, 8.139, 7.191], [10.21, 7.21, 10.079], [2.268, 9.375, 6.01], [0.553, 3.766, 10.227], [5.518, 10.246, 5.601], [4.76, 5.443, 23.44], [5.414, 8.198, 15.238], [7.244, 10.691, 21.673], [8.719, 3.692, 23.06], [9.949, 6.85, 19.336], [4.31, 4.799, 17.237], [3.074, 6.986, 18.177], [1.994, 3.688, 21.674], [4.762, 8.94, 23.437], [7.242, 3.693, 21.677], [9.967, 3.7, 21.472], [4.762, 1.942, 23.437], [0.7, 2.061, 19.884], [6.13, 5.443, 21.967], [4.72, 10.694, 21.48], [6.07, 3.67, 14.527], [0.462, 8.48, 16.53], [1.995, 7.188, 21.676], [2.32, 1.936, 23.487], [10.014, 1.944, 23.426], [3.362, 9.058, 19.574], [0.881, 5.439, 21.959], [5.481, 10.536, 17.67], [7.574, 8.943, 23.488], [2.319, 5.436, 23.489], [0.816, 3.355, 17.432], [2.524, 10.691, 17.907], [5.835, 1.86, 19.756], [1.729, 1.71, 16.699], [0.884, 8.938, 21.957], [4.716, 7.194, 21.482], [5.569, 5.542, 19.818], [7.905, 10.492, 18.874], [3.718, 2.195, 16.465], [4.309, 3.848, 15.404], [6.507, 3.702, 18.204], [4.196, 0.449, 19.324], [0.885, 1.938, 21.956], [7.575, 1.941, 23.487], [10.424, 0.44, 17.02], [4.18, 1.681, 13.842], [2.037, 8.739, 17.926], [4.752, 3.735, 19.159], [2.32, 8.94, 23.488], [0.706, 2.324, 14.871], [7.244, 7.191, 21.678], [1.997, 10.689, 21.671], [10.301, 3.76, 19.215], [8.605, 5.134, 19.728], [4.009, 9.456, 13.46], [10.013, 5.444, 23.433], [7.591, 5.482, 18.083], [10.015, 8.94, 23.428], [8.72, 7.19, 23.061], [4.715, 3.697, 21.482], [9.967, 7.193, 21.472], [7.573, 5.441, 23.49], [3.465, 3.688, 23.066], [8.721, 10.69, 23.058], [6.132, 1.941, 21.966], [9.97, 10.692, 21.472], [3.467, 10.688, 23.063], [3.07, 8.566, 16.126], [7.002, 8.983, 17.961], [3.42, 2.27, 19.256], [4.608, 7.393, 19.496], [3.466, 7.188, 23.066], [6.133, 8.942, 21.965], [4.285, 6.88, 16.443], [5.829, 7.169, 17.74], [0.826, 5.453, 19.864], [7.131, 1.736, 18.121], [9.991, 0.402, 19.236], [9.583, 1.259, 13.556], [5.661, 7.136, 12.313], [2.616, 7.285, 13.394], [7.181, 1.935, 16.125], [7.885, 0.904, 12.215], [2.37, 2.156, 13.695], [1.622, 9.131, 14.209], [8.882, 2.415, 18.659], [4.562, 7.663, 13.651], [8.316, 9.283, 16.503], [4.39, 10.526, 15.52], [2.643, 3.786, 14.411], [5.95, 8.86, 19.819], [0.48, 8.694, 19.405], [2.29, 10.977, 15.116], [10.255, 4.355, 15.684], [4.315, 5.906, 14.762], [8.176, 7.485, 18.641], [0.668, 5.691, 14.338], [5.077, 0.676, 12.036]]}, "notes_on_the_results": {"known_limit": "Where our DFT code holds a lanthanide's 4f shell in the core, it uses pslibrary's PAW files with an added f projector. That projector was set by agreement with VASP, so a repeat in VASP isn't wholly independent. "}, "run_times": ["melt and quench of 2 cells with the learned potential PET-MAD, 64 runs (165 atoms): 2,053 to 5,616 s each on 4 vCPUs (AMD EPYC, Intel Xeon).", "r²SCAN relaxation in our DFT code, 128 runs (165 atoms): 130 to 933 s each on 16 vCPUs (AMD EPYC, Intel Xeon).", "HSE06 single point in our DFT code, 4 runs (165 atoms): 661 to 766 s each on 16 vCPUs (AMD EPYC)."]}